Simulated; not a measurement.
{"material": "Hg₀.₁₈₇₅Zn₀.₈₁₂₅S/In₀.₃₇₅Ga₀.₆₂₅P on Hg₀.₁₈₇₅Zn₀.₈₁₂₅S(110)", "family": "junctions between semiconductors of different families", "design": {"substrate": "Hg0.1875Zn0.8125S", "face": "110", "first": "Hg0.1875Zn0.8125S", "second": "In0.375Ga0.625P"}, "junction": "Hg₀.₁₈₇₅Zn₀.₈₁₂₅S/In₀.₃₇₅Ga₀.₆₂₅P on Hg₀.₁₈₇₅Zn₀.₈₁₂₅S(110)", "substrate": "Hg0.1875Zn0.8125S", "face": "110", "method": "VASP. Each layer is strained to the substrate's lattice and relaxed in r²SCAN+rVV10. Its band edges are HSE06's, plus the shift that spin–orbit coupling gives the valence edge in r²SCAN. A superlattice of the two, relaxed in r²SCAN, lines them up. An alloy's conduction edge is the centre of its lowest unfolded valley. Its valence edge comes from the centre of its cell's three top levels, split again by the standard three-band formula, with its parents' calculated splitting under this strain and the cell's own strength of spin–orbit coupling.", "check_against_measurements": {"summary": "Against 14 measured junctions between families, the barrier for holes missed by 0.38 eV on average and by up to 0.75. Ten have germanium or its tin alloy as one side, six of them from one laboratory, and all ten steps came out too large in size. Only two join a III–V to a II–VI, and both came out about 0.2 eV too small. The other two, with silicon and copper chloride, came out 0.6 eV too small, and silicon-rich layers were left out of these rules after that was seen. Ten were measured on (001), where the offset depends on the interface's make-up, and all were calculated on (110). Barriers for electrons missed by 0.34 on average, their changes were no better than predicting none, and the gaps weren't scored.", "properties": {"barrier for holes": {"bar": "missed, with values 0.38 eV off on average against a bar of 0.34, though its error in a change is 0.17 where predicting no change has 0.49", "least_change_taken_as_resolved": "0.65 eV"}}, "failed": {"barrier for electrons": "an error in a change of 0.34 eV, against a bar of 0.17 and 0.33 for predicting no change"}}, "limits": "The atoms are at rest and the interfaces abrupt. Each layer is taken as coherent and uniform, whether or not it could be grown so. This method's gaps are mostly too small, by up to about 0.3 eV in cubic III–V compounds, 0.5 in cubic II–VI ones and 0.9 in ZnO, so it can close a narrow gap that is really open. Real interfaces between families mix and dope each other, which is left out. Against the centre of the top levels in cells of 256 atoms, in r²SCAN without spin–orbit coupling, an alloy's valence edge was mostly within 0.04 eV, but up to 0.12 too low in alloys of very unlike anions, whose highest, partly localised level lay up to 0.18 above it. The small cell also mixes the valleys, so the conduction edge can lie 0.3 eV above the cell's lowest level, and is then uncertain by about 0.1.", "definition": "A barrier is the step in energy that a carrier meets in passing from the first layer into the second, as the mean of the superlattice's two interfaces. For electrons it is the second layer's conduction edge less the first's, and for holes the first layer's valence edge less the second's.", "barriers_eV": {"HSE06": {"electrons": 0.151, "holes": -0.968}, "HSE06 with spin–orbit coupling": {"electrons": 0.151, "holes": -0.965}}, "alignment_as_calculated": "of type II, with electrons in the first layer and holes in the second, whose edges lie 1.58 eV apart, though its smaller barrier is near enough to zero for the method's error to change the type", "first_layer": {"material": "Hg0.1875Zn0.8125S", "cell": "one special quasirandom structure of 32 atoms", "unstrained_a_by_Vegards_law_A": 5.472, "mean_strain_in_plane_percent": 0.0, "strain_along_growth_axis_percent": -0.08, "mean_tensile_stress_in_plane_GPa": 0.2, "mean_bond_lengths_A": {"Hg–S": 2.529, "Zn–S": 2.336}, "band_gap_eV": {"HSE06": 2.563, "HSE06 with spin–orbit coupling": 2.549}, "HSE06_valleys_above_conduction_edge_eV": {"Γ": [0.0], "L": [1.44, 1.44, 1.4, 1.4], "X": [1.67, 1.67, 1.66], "Δ": [1.8, 1.8, 1.75]}, "splitting_of_top_two_valence_bands_from_its_parents_under_this_strain_eV": 0.0, "small_cells_own_highest_level_above_the_valence_edge_eV": 0.061, "structure_before_relaxing": {"cell_A": [[7.739, 0.0, 0.0], [0.0, 10.944, 0.0], [0.0, 0.0, 7.739]], "symbols": ["Hg", "S", "Zn", "S", "Zn", "S", "Zn", "S", "Hg", "S", "Zn", "S", "Zn", "S", "Zn", "S", "Zn", "S", "Zn", "S", "Zn", "S", "Zn", "S", "Hg", "S", "Zn", "S", "Zn", "S", "Zn", "S"], "positions_A": [[0.0, 0.0, 0.967], [0.0, 1.368, 2.902], [1.935, 2.736, 2.902], [1.935, 4.104, 0.967], [0.0, 0.0, 4.837], [0.0, 1.368, 6.771], [1.935, 2.736, 6.771], [1.935, 4.104, 4.837], [0.0, 5.472, 0.967], [0.0, 6.84, 2.902], [1.935, 8.208, 2.902], [1.935, 9.576, 0.967], [0.0, 5.472, 4.837], [0.0, 6.84, 6.771], [1.935, 8.208, 6.771], [1.935, 9.576, 4.837], [3.869, 0.0, 0.967], [3.869, 1.368, 2.902], [5.804, 2.736, 2.902], [5.804, 4.104, 0.967], [3.869, 0.0, 4.837], [3.869, 1.368, 6.771], [5.804, 2.736, 6.771], [5.804, 4.104, 4.837], [3.869, 5.472, 0.967], [3.869, 6.84, 2.902], [5.804, 8.208, 2.902], [5.804, 9.576, 0.967], [3.869, 5.472, 4.837], [3.869, 6.84, 6.771], [5.804, 8.208, 6.771], [5.804, 9.576, 4.837]]}, "structure_after_relaxing": {"cell_A": [[7.739, 0.0, 0.0], [0.0, 10.944, 0.0], [0.0, 0.0, 7.733]], "symbols": ["Hg", "S", "Zn", "S", "Zn", "S", "Zn", "S", "Hg", "S", "Zn", "S", "Zn", "S", "Zn", "S", "Zn", "S", "Zn", "S", "Zn", "S", "Zn", "S", "Hg", "S", "Zn", "S", "Zn", "S", "Zn", "S"], "positions_A": [[0.0, 0.015, 0.967], [0.0, 1.451, 3.042], [1.966, 2.698, 2.968], [1.942, 3.863, 0.967], [-0.0, -0.007, 4.833], [-0.0, 1.451, 6.623], [1.966, 2.698, 6.697], [1.949, 4.129, 4.833], [0.0, 5.492, 0.967], [0.0, 6.951, 3.027], [1.943, 8.246, 2.957], [2.052, 9.466, 0.967], [-0.0, 5.46, 4.833], [0.0, 6.951, 6.639], [1.943, 8.246, 6.709], [1.932, 9.636, 4.833], [3.869, -0.006, 0.967], [3.869, 1.326, 2.915], [5.772, 2.698, 2.968], [5.797, 3.863, 0.967], [3.869, -0.004, 4.833], [3.869, 1.326, 6.75], [5.772, 2.698, 6.697], [5.789, 4.129, 4.833], [3.869, 5.514, 0.967], [3.869, 6.934, 3.042], [5.796, 8.246, 2.957], [5.686, 9.466, 0.967], [3.869, 5.461, 4.833], [3.869, 6.934, 6.624], [5.796, 8.246, 6.709], [5.807, 9.636, 4.833]]}}, "second_layer": {"material": "In0.375Ga0.625P", "cell": "one special quasirandom structure of 32 atoms", "unstrained_a_by_Vegards_law_A": 5.604, "mean_strain_in_plane_percent": -2.36, "strain_along_growth_axis_percent": 1.47, "mean_tensile_stress_in_plane_GPa": -4.3, "mean_bond_lengths_A": {"Ga–P": 2.35, "In–P": 2.492}, "band_gap_eV": {"HSE06": 1.745, "HSE06 with spin–orbit coupling": 1.734}, "HSE06_valleys_above_conduction_edge_eV": {"X": [0.39, 0.39, 0.0], "Δ": [0.43, 0.43, 0.05], "L": [0.73, 0.73, 0.29, 0.28], "Γ": [0.41]}, "splitting_of_top_two_valence_bands_from_its_parents_under_this_strain_eV": 0.079, "small_cells_own_highest_level_above_the_valence_edge_eV": 0.006, "structure_before_relaxing": {"cell_A": [[7.739, 0.0, 0.0], [0.0, 10.944, 0.0], [0.0, 0.0, 8.039]], "symbols": ["In", "P", "In", "P", "Ga", "P", "In", "P", "In", "P", "Ga", "P", "In", "P", "Ga", "P", "Ga", "P", "Ga", "P", "Ga", "P", "Ga", "P", "In", "P", "Ga", "P", "Ga", "P", "Ga", "P"], "positions_A": [[0.0, 0.0, 1.005], [0.0, 1.368, 3.015], [1.935, 2.736, 3.015], [1.935, 4.104, 1.005], [0.0, 0.0, 5.025], [0.0, 1.368, 7.034], [1.935, 2.736, 7.034], [1.935, 4.104, 5.025], [0.0, 5.472, 1.005], [0.0, 6.84, 3.015], [1.935, 8.208, 3.015], [1.935, 9.576, 1.005], [0.0, 5.472, 5.025], [0.0, 6.84, 7.034], [1.935, 8.208, 7.034], [1.935, 9.576, 5.025], [3.869, 0.0, 1.005], [3.869, 1.368, 3.015], [5.804, 2.736, 3.015], [5.804, 4.104, 1.005], [3.869, 0.0, 5.025], [3.869, 1.368, 7.034], [5.804, 2.736, 7.034], [5.804, 4.104, 5.025], [3.869, 5.472, 1.005], [3.869, 6.84, 3.015], [5.804, 8.208, 3.015], [5.804, 9.576, 1.005], [3.869, 5.472, 5.025], [3.869, 6.84, 7.034], [5.804, 8.208, 7.034], [5.804, 9.576, 5.025]]}, "structure_after_relaxing": {"cell_A": [[7.739, 0.0, 0.0], [0.0, 10.944, 0.0], [0.0, 0.0, 8.042]], "symbols": ["In", "P", "In", "P", "Ga", "P", "In", "P", "In", "P", "Ga", "P", "In", "P", "Ga", "P", "Ga", "P", "Ga", "P", "Ga", "P", "Ga", "P", "In", "P", "Ga", "P", "Ga", "P", "Ga", "P"], "positions_A": [[-0.025, -0.02, 1.005], [-0.091, 1.324, 3.13], [1.971, 2.706, 3.055], [1.931, 4.089, 1.005], [-0.03, -0.033, 5.026], [-0.091, 1.324, 6.922], [1.971, 2.706, 6.997], [2.034, 4.212, 5.026], [-0.056, 5.542, 1.005], [-0.008, 7.024, 3.015], [1.973, 8.277, 3.048], [2.038, 9.502, 1.005], [-0.054, 5.547, 5.026], [-0.008, 7.025, 7.038], [1.973, 8.277, 7.005], [1.936, 9.608, 5.026], [3.901, -0.048, 1.005], [3.958, 1.211, 3.015], [5.764, 2.684, 3.049], [5.797, 3.9, 1.005], [3.898, -0.037, 5.026], [3.958, 1.211, 7.037], [5.764, 2.684, 7.004], [5.693, 4.02, 5.026], [3.917, 5.549, 1.005], [3.889, 6.91, 3.125], [5.775, 8.278, 3.048], [5.704, 9.456, 1.005], [3.912, 5.538, 5.026], [3.889, 6.91, 6.927], [5.775, 8.278, 7.005], [5.803, 9.562, 5.026]]}}, "superlattice_before_relaxing": {"cell_A": [[7.739, 0.0, 0.0], [0.0, 10.944, 0.0], [0.0, 0.0, 31.549]], "symbols": ["Hg", "S", "Zn", "S", "Zn", "S", "Zn", "S", "Hg", "S", "Zn", "S", "Zn", "S", "Zn", "S", "Zn", "S", "Zn", "S", "Zn", "S", "Zn", "S", "Hg", "S", "Zn", "S", "Zn", "S", "Zn", "S", "Hg", "S", "Zn", "S", "Zn", "S", "Zn", "S", "Hg", "S", "Zn", "S", "Zn", "S", "Zn", "S", "Zn", "S", "Zn", "S", "Zn", "S", "Zn", "S", "Hg", "S", "Zn", "S", "Zn", "S", "Zn", "S", "In", "P", "In", "P", "Ga", "P", "In", "P", "In", "P", "Ga", "P", "In", "P", "Ga", "P", "Ga", "P", "Ga", "P", "Ga", "P", "Ga", "P", "In", "P", "Ga", "P", "Ga", "P", "Ga", "P", "In", "P", "In", "P", "Ga", "P", "In", "P", "In", "P", "Ga", "P", "In", "P", "Ga", "P", "Ga", "P", "Ga", "P", "Ga", "P", "Ga", "P", "In", "P", "Ga", "P", "Ga", "P", "Ga", "P"], "positions_A": [[0.0, 0.015, 0.967], [0.0, 1.451, 3.042], [1.966, 2.698, 2.968], [1.942, 3.863, 0.967], [0.0, 10.937, 4.833], [7.739, 1.451, 6.623], [1.966, 2.698, 6.697], [1.949, 4.129, 4.833], [0.0, 5.492, 0.967], [0.0, 6.951, 3.027], [1.943, 8.246, 2.957], [2.052, 9.466, 0.967], [0.0, 5.46, 4.833], [0.0, 6.951, 6.639], [1.943, 8.246, 6.709], [1.932, 9.636, 4.833], [3.869, 10.938, 0.967], [3.869, 1.326, 2.915], [5.772, 2.698, 2.968], [5.797, 3.863, 0.967], [3.869, 10.94, 4.833], [3.869, 1.326, 6.75], [5.772, 2.698, 6.697], [5.789, 4.129, 4.833], [3.869, 5.514, 0.967], [3.869, 6.934, 3.042], [5.796, 8.246, 2.957], [5.686, 9.466, 0.967], [3.869, 5.461, 4.833], [3.869, 6.934, 6.624], [5.796, 8.246, 6.709], [5.807, 9.636, 4.833], [0.0, 0.015, 8.699], [0.0, 1.451, 10.775], [1.966, 2.698, 10.701], [1.942, 3.863, 8.699], [0.0, 10.937, 12.565], [7.739, 1.451, 14.356], [1.966, 2.698, 14.43], [1.949, 4.129, 12.565], [0.0, 5.492, 8.699], [0.0, 6.951, 10.759], [1.943, 8.246, 10.689], [2.052, 9.466, 8.699], [0.0, 5.46, 12.565], [0.0, 6.951, 14.372], [1.943, 8.246, 14.442], [1.932, 9.636, 12.565], [3.869, 10.938, 8.699], [3.869, 1.326, 10.648], [5.772, 2.698, 10.701], [5.797, 3.863, 8.699], [3.869, 10.94, 12.566], [3.869, 1.326, 14.483], [5.772, 2.698, 14.43], [5.789, 4.129, 12.565], [3.869, 5.514, 8.699], [3.869, 6.934, 10.774], [5.796, 8.246, 10.689], [5.686, 9.466, 8.699], [3.869, 5.461, 12.565], [3.869, 6.934, 14.356], [5.796, 8.246, 14.442], [5.807, 9.636, 12.565], [7.713, 10.924, 16.47], [7.648, 1.324, 18.595], [1.971, 2.706, 18.52], [1.931, 4.089, 16.47], [7.708, 10.911, 20.491], [7.648, 1.324, 22.388], [1.971, 2.706, 22.462], [2.034, 4.212, 20.491], [7.682, 5.542, 16.47], [7.731, 7.024, 18.48], [1.973, 8.277, 18.513], [2.038, 9.502, 16.47], [7.685, 5.547, 20.491], [7.731, 7.025, 22.503], [1.973, 8.277, 22.47], [1.936, 9.608, 20.491], [3.901, 10.896, 16.47], [3.958, 1.211, 18.48], [5.764, 2.684, 18.514], [5.797, 3.9, 16.47], [3.898, 10.907, 20.491], [3.958, 1.211, 22.502], [5.764, 2.684, 22.469], [5.693, 4.02, 20.491], [3.917, 5.549, 16.47], [3.889, 6.91, 18.59], [5.775, 8.278, 18.513], [5.704, 9.456, 16.47], [3.912, 5.538, 20.491], [3.889, 6.91, 22.392], [5.775, 8.278, 22.47], [5.803, 9.562, 20.491], [7.713, 10.924, 24.512], [7.648, 1.324, 26.637], [1.971, 2.706, 26.562], [1.931, 4.089, 24.512], [7.708, 10.911, 28.533], [7.648, 1.324, 30.429], [1.971, 2.706, 30.504], [2.034, 4.212, 28.533], [7.682, 5.542, 24.512], [7.731, 7.024, 26.522], [1.973, 8.277, 26.555], [2.038, 9.502, 24.512], [7.685, 5.547, 28.533], [7.731, 7.025, 30.544], [1.973, 8.277, 30.512], [1.936, 9.608, 28.533], [3.901, 10.896, 24.512], [3.958, 1.211, 26.522], [5.764, 2.684, 26.556], [5.797, 3.9, 24.512], [3.898, 10.907, 28.533], [3.958, 1.211, 30.544], [5.764, 2.684, 30.511], [5.693, 4.02, 28.533], [3.917, 5.549, 24.512], [3.889, 6.91, 26.632], [5.775, 8.278, 26.555], [5.704, 9.456, 24.512], [3.912, 5.538, 28.533], [3.889, 6.91, 30.434], [5.775, 8.278, 30.512], [5.803, 9.562, 28.533]]}, "superlattice_after_relaxing": {"cell_A": [[7.739, 0.0, 0.0], [0.0, 10.944, 0.0], [0.0, 0.0, 31.549]], "symbols": ["Hg", "S", "Zn", "S", "Zn", "S", "Zn", "S", "Hg", "S", "Zn", "S", "Zn", "S", "Zn", "S", "Zn", "S", "Zn", "S", "Zn", "S", "Zn", "S", "Hg", "S", "Zn", "S", "Zn", "S", "Zn", "S", "Hg", "S", "Zn", "S", "Zn", "S", "Zn", "S", "Hg", "S", "Zn", "S", "Zn", "S", "Zn", "S", "Zn", "S", "Zn", "S", "Zn", "S", "Zn", "S", "Hg", "S", "Zn", "S", "Zn", "S", "Zn", "S", "In", "P", "In", "P", "Ga", "P", "In", "P", "In", "P", "Ga", "P", "In", "P", "Ga", "P", "Ga", "P", "Ga", "P", "Ga", "P", "Ga", "P", "In", "P", "Ga", "P", "Ga", "P", "Ga", "P", "In", "P", "In", "P", "Ga", "P", "In", "P", "In", "P", "Ga", "P", "In", "P", "Ga", "P", "Ga", "P", "Ga", "P", "Ga", "P", "Ga", "P", "In", "P", "Ga", "P", "Ga", "P", "Ga", "P"], "positions_A": [[-0.01, 0.092, 0.807], [-0.002, 1.329, 3.039], [1.949, 2.59, 3.053], [1.939, 3.936, 1.176], [-0.001, 10.833, 4.84], [7.742, 1.344, 6.64], [1.97, 2.591, 6.738], [1.947, 4.032, 4.897], [-0.025, 5.56, 0.833], [-0.004, 6.839, 3.069], [1.939, 8.12, 2.959], [2.037, 9.426, 0.973], [-0.001, 5.362, 4.864], [-0.0, 6.862, 6.667], [1.949, 8.156, 6.717], [1.937, 9.537, 4.829], [3.885, 10.885, 0.96], [3.867, 1.246, 2.933], [5.786, 2.599, 2.94], [5.79, 3.822, 0.933], [3.87, 10.849, 4.846], [3.875, 1.227, 6.773], [5.779, 2.599, 6.707], [5.793, 4.021, 4.828], [3.882, 5.605, 0.789], [3.87, 6.817, 3.045], [5.796, 8.115, 2.993], [5.702, 9.41, 1.02], [3.872, 5.358, 4.841], [3.872, 6.834, 6.639], [5.793, 8.155, 6.724], [5.802, 9.541, 4.846], [0.0, -0.072, 8.729], [0.004, 1.359, 10.814], [1.972, 2.598, 10.692], [1.945, 3.779, 8.716], [0.002, 10.856, 12.612], [7.742, 1.378, 14.425], [1.96, 2.69, 14.43], [1.95, 4.051, 12.522], [-0.001, 5.402, 8.724], [0.0, 6.878, 10.778], [1.949, 8.17, 10.713], [2.056, 9.377, 8.715], [0.001, 5.379, 12.566], [-0.003, 6.887, 14.373], [1.953, 8.227, 14.54], [1.936, 9.553, 12.601], [3.872, 10.846, 8.723], [3.875, 1.235, 10.678], [5.777, 2.609, 10.72], [5.799, 3.769, 8.715], [3.871, 10.858, 12.603], [3.877, 1.291, 14.519], [5.793, 2.707, 14.546], [5.795, 4.04, 12.592], [3.875, 5.432, 8.726], [3.873, 6.852, 10.809], [5.793, 8.17, 10.704], [5.686, 9.377, 8.714], [3.873, 5.377, 12.598], [3.88, 6.861, 14.402], [5.795, 8.222, 14.493], [5.807, 9.561, 12.578], [7.729, 10.954, 16.546], [7.653, 1.426, 18.608], [1.977, 2.808, 18.439], [1.939, 4.049, 16.287], [7.708, 10.993, 20.485], [7.645, 1.414, 22.37], [1.971, 2.795, 22.432], [2.034, 4.292, 20.444], [7.72, 5.525, 16.49], [7.736, 7.103, 18.43], [1.97, 8.372, 18.527], [2.035, 9.537, 16.48], [7.682, 5.627, 20.454], [7.728, 7.101, 22.473], [1.967, 8.358, 22.466], [1.932, 9.689, 20.502], [3.893, 10.924, 16.514], [3.956, 1.294, 18.481], [5.761, 2.773, 18.543], [5.801, 3.952, 16.514], [3.898, 10.98, 20.481], [3.954, 1.292, 22.486], [5.759, 2.765, 22.467], [5.685, 4.109, 20.508], [3.888, 5.53, 16.543], [3.882, 7.0, 18.579], [5.776, 8.371, 18.48], [5.715, 9.511, 16.43], [3.906, 5.629, 20.479], [3.884, 6.999, 22.376], [5.775, 8.362, 22.458], [5.805, 9.636, 20.476], [7.717, 11.013, 24.483], [7.648, 1.419, 26.596], [1.97, 2.809, 26.591], [1.929, 4.159, 24.508], [7.709, 10.996, 28.474], [7.656, 1.427, 30.339], [2.007, 2.749, 30.547], [2.034, 4.302, 28.593], [7.682, 5.616, 24.48], [7.728, 7.095, 26.493], [1.965, 8.353, 26.531], [2.035, 9.586, 24.501], [7.675, 5.625, 28.51], [7.728, 7.105, 30.521], [1.962, 8.335, 30.44], [1.934, 9.697, 28.497], [3.897, 10.982, 24.495], [3.949, 1.3, 26.501], [5.758, 2.768, 26.538], [5.792, 3.982, 24.502], [3.894, 11.0, 28.504], [3.954, 1.219, 30.541], [5.729, 2.699, 30.437], [5.679, 4.107, 28.514], [3.91, 5.624, 24.478], [3.884, 6.995, 26.587], [5.776, 8.357, 26.537], [5.706, 9.545, 24.5], [3.907, 5.633, 28.48], [3.885, 7.007, 30.369], [5.779, 8.35, 30.485], [5.801, 9.65, 28.517]]}, "run_times": ["r²SCAN+rVV10 relaxation of a strained layer in VASP, 2 runs (32 atoms): 1,223 to 1,580 s each on 16 vCPUs (AMD EPYC, Intel Xeon).", "r²SCAN and HSE06 levels of a strained layer in VASP, 2 runs (32 atoms): 1,448 to 1,766 s each on 16 vCPUs (AMD EPYC, Intel Xeon).", "r²SCAN levels of a strained layer, without and with spin–orbit coupling, in VASP, 2 runs (32 atoms): 520 to 555 s each on 16 vCPUs (AMD EPYC, Intel Xeon).", "r²SCAN relaxation of the superlattice in VASP (128 atoms): 3,091 s on 60 vCPUs (AMD EPYC)."]}